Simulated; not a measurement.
{"material": "amorphous CaO on GaSb", "family": "amorphous insulators on silicon, germanium and other cubic channels", "design": {"channel": "GaSb", "host": "Ca", "guest": null, "share": 0.1, "nitrogen": 0}, "what": "one periodic stack of amorphous CaO and GaSb(001), with two interfaces", "formula": "Ca84Ga48O96Sb40", "method": "A stack is periodic, with two abrupt interfaces on GaSb(001), and has no native oxide, interlayer, hydrogen or fixed charge. Both of the channel's faces end in Ga. The insulator has just enough extra anions to take the electrons of the faces' cut bonds. The insulator was melted and quenched between the faces by the learned potential PET-MAD, with every mass set to 25 u, under restraints that keep the channel whole, its back bonds free of anions, the anions apart and the film unpolarised. Then r²SCAN relaxed it for up to about eight steps at one k-point, with the channel's inner planes held, and lined up the two sides by the potentials at their atoms. The insulator's edges are medians over 6 cells of the glass alone, which PET-MAD quenched and r²SCAN relaxed. They are from PBE0 with 1/ε∞ of exact exchange, in one snapshot of PET-MAD's zero-point and 300 K vibrations. The channel's edges are HSE06's at r²SCAN's lattice, with the valence edge raised as spin–orbit coupling raises r²SCAN's. The code is our DFT code, but for the channel's lattice and spin–orbit shift and the glass's ε∞, which are VASP's.", "check_against_measurements": {"summary": "This method failed its check, against internal photoemission from one group on 12 channels and photoemission from seven groups on silicon. Between channels, a change in the insulator's conduction edge over the channel's valence edge was 0.68 eV off (root mean square), where 0.5 was allowed and predicting no change gives 0.70. A change of insulator was 0.69 eV off for electrons, against 0.64, and 0.87 for holes, against 0.92. Without silica, both were about twice as far off as predicting no change. Against internal photoemission, the conduction edges of insulators other than silica lay 0.5 eV too low on silicon, on average, and 0.5 eV too high on germanium. Barriers for holes were 0.7 eV too high on average, and Al₂O₃'s and HfO₂'s on silicon 0.9 to 2.3 eV too high. Nine of the alloy channels weren't compared, SiGe among them. The channel's gap, which the barrier for electrons subtracts, is unchecked, as are the density, the permittivity and the bonds.", "properties": {}}, "caveats": ["The potential feels no long-range field, and it sets where the ions near the interface end up, and so the interface's dipole. Melting eight pairs again in r²SCAN moved their mean barriers by up to 0.7 eV, and the standard errors leave that out.", "A stack has a gap if r²SCAN gives it over 0.3 eV at its one k-point. The others are averaged in, and the mean is unsound if they are the majority.", "By our own rule, a cell is partly crystallised if its cations' strongest Bragg peak is over half a perfect crystal's. Glassy ones have 0.15 to 0.4 of it, and some lie between.", "The hybrid's gaps of these glasses can miss those of real films by about 2 eV either way. Silica's is 9.9 eV against a measured 8.9 (Afanas'ev and Stesmans, 2000)."], "this_stack": {"electron_barrier_ev": 1.313, "hole_barrier_ev": 2.938, "r2scan_gap_at_one_k_point_ev": 1.019}, "mean_of_all_stacks": {"electron_barrier_ev": 1.377, "hole_barrier_ev": 2.875, "percent_with_a_gap": 100.0}, "partly_crystallised": false, "strongest_bragg_peak_of_the_cations": 0.187, "mean_atom_of_the_channel_faces": {"bonds_to_insulator_anions": 2.0, "bonds_to_insulator_cations": 0.062, "bonds_along_the_face": 0.0, "share_with_under_four_bonds": 0.0}, "largest_force_left_ev_angstrom": 0.109, "quench_ps": 13.8, "structure_from_learned_potential": {"lattice_angstrom": [[12.272, 0.0, 0.0], [0.0, 12.272, 0.0], [0.0, 0.0, 38.09]], "sites_fractional": [["Ga", 0.0004, 0.9713, 0.4071], ["Ga", 0.2927, 0.2748, 0.4127], ["Ga", 0.0234, 0.5196, 0.4015], ["Ga", 0.2326, 0.7134, 0.4044], ["Ga", 0.5443, 0.0355, 0.3991], ["Ga", 0.7363, 0.2491, 0.4023], ["Ga", 0.4969, 0.4699, 0.4141], ["Ga", 0.7861, 0.7915, 0.4074], ["Sb", 0.1387, 0.3708, 0.3674], ["Sb", 0.3793, 0.1323, 0.3649], ["Sb", 0.1294, 0.8639, 0.3626], ["Sb", 0.3863, 0.6128, 0.3673], ["Sb", 0.625, 0.3827, 0.3631], ["Sb", 0.8876, 0.1266, 0.3679], ["Sb", 0.6406, 0.8805, 0.3615], ["Sb", 0.8789, 0.634, 0.3642], ["Ga", 0.0053, 0.2507, 0.325], ["Ga", 0.2504, 0.0003, 0.3236], ["Ga", 0.0007, 0.7508, 0.3214], ["Ga", 0.254, 0.4993, 0.3242], ["Ga", 0.5023, 0.2545, 0.3224], ["Ga", 0.7624, 0.0107, 0.323], ["Ga", 0.5026, 0.7493, 0.3244], ["Ga", 0.754, 0.5062, 0.3231], ["Sb", 0.125, 0.125, 0.2819], ["Sb", 0.375, 0.375, 0.2819], ["Sb", 0.125, 0.625, 0.2819], ["Sb", 0.375, 0.875, 0.2819], ["Sb", 0.625, 0.125, 0.2819], ["Sb", 0.875, 0.375, 0.2819], ["Sb", 0.625, 0.625, 0.2819], ["Sb", 0.875, 0.875, 0.2819], ["Ga", 0.0, 0.0, 0.2416], ["Ga", 0.25, 0.25, 0.2416], ["Ga", 0.0, 0.5, 0.2416], ["Ga", 0.25, 0.75, 0.2416], ["Ga", 0.5, 0.0, 0.2416], ["Ga", 0.75, 0.25, 0.2416], ["Ga", 0.5, 0.5, 0.2416], ["Ga", 0.75, 0.75, 0.2416], ["Sb", 0.125, 0.375, 0.2014], ["Sb", 0.375, 0.125, 0.2014], ["Sb", 0.125, 0.875, 0.2014], ["Sb", 0.375, 0.625, 0.2014], ["Sb", 0.625, 0.375, 0.2014], ["Sb", 0.875, 0.125, 0.2014], ["Sb", 0.625, 0.875, 0.2014], ["Sb", 0.875, 0.625, 0.2014], ["Ga", 0.0, 0.25, 0.1611], ["Ga", 0.25, 0.0, 0.1611], ["Ga", 0.0, 0.75, 0.1611], ["Ga", 0.25, 0.5, 0.1611], ["Ga", 0.5, 0.25, 0.1611], ["Ga", 0.75, 0.0, 0.1611], ["Ga", 0.5, 0.75, 0.1611], ["Ga", 0.75, 0.5, 0.1611], ["Sb", 0.125, 0.125, 0.1208], ["Sb", 0.375, 0.375, 0.1208], ["Sb", 0.125, 0.625, 0.1208], ["Sb", 0.375, 0.875, 0.1208], ["Sb", 0.625, 0.125, 0.1208], ["Sb", 0.875, 0.375, 0.1208], ["Sb", 0.625, 0.625, 0.1208], ["Sb", 0.875, 0.875, 0.1208], ["Ga", 0.9992, 0.0042, 0.0814], ["Ga", 0.2535, 0.249, 0.0789], ["Ga", 0.9986, 0.5076, 0.0798], ["Ga", 0.2513, 0.7457, 0.0802], ["Ga", 0.5015, 0.0058, 0.0807], ["Ga", 0.7466, 0.2485, 0.0803], ["Ga", 0.5005, 0.5024, 0.0794], ["Ga", 0.7494, 0.7534, 0.078], ["Sb", 0.1387, 0.3964, 0.0408], ["Sb", 0.3978, 0.1424, 0.0382], ["Sb", 0.128, 0.8791, 0.043], ["Sb", 0.3867, 0.6361, 0.0369], ["Sb", 0.6321, 0.3812, 0.0383], ["Sb", 0.8847, 0.1393, 0.0409], ["Sb", 0.6422, 0.9041, 0.0395], ["Sb", 0.884, 0.6352, 0.0353], ["Ga", 0.9869, 0.2968, 0.0048], ["Ga", 0.2864, 0.9814, 0.0097], ["Ga", 0.9957, 0.7939, 0.9951], ["Ga", 0.2767, 0.4967, 0.9944], ["Ga", 0.4987, 0.3088, 0.9884], ["Ga", 0.7994, 0.0067, 0.9938], ["Ga", 0.4942, 0.8052, 0.0028], ["Ga", 0.7789, 0.4782, 0.9965], ["O", 0.3148, 0.5842, 0.7238], ["O", 0.2487, 0.2341, 0.4571], ["O", 0.8374, 0.3837, 0.6697], ["Ca", 0.0152, 0.6406, 0.4696], ["O", 0.4282, 0.7128, 0.7753], ["Ca", 0.3072, 0.8044, 0.4953], ["Ca", 0.8367, 0.6999, 0.8722], ["O", 0.2237, 0.557, 0.9532], ["Ca", 0.5067, 0.2966, 0.7144], ["O", 0.5548, 0.2165, 0.8599], ["O", 0.0546, 0.951, 0.6131], ["O", 0.8941, 0.8781, 0.4278], ["O", 0.0508, 0.6193, 0.6557], ["O", 0.7752, 0.4876, 0.508], ["O", 0.5756, 0.8214, 0.6162], ["O", 0.5073, 0.004, 0.9065], ["Ca", 0.0124, 0.4983, 0.7667], ["O", 0.7581, 0.3057, 0.4468], ["Ca", 0.5866, 0.7935, 0.7946], ["O", 0.7005, 0.629, 0.6654], ["Ca", 0.0269, 0.0448, 0.8461], ["Ca", 0.7563, 0.1942, 0.8485], ["Ca", 0.7987, 0.9199, 0.8247], ["Ca", 0.8881, 0.4274, 0.8729], ["Ca", 0.4743, 0.528, 0.7611], ["Ca", 0.3176, 0.1169, 0.6908], ["O", 0.5961, 0.2663, 0.6579], ["O", 0.0865, 0.3461, 0.7448], ["O", 0.3693, 0.3847, 0.9789], ["Ca", 0.6665, 0.4181, 0.9134], ["O", 0.2676, 0.3913, 0.8657], ["O", 0.1114, 0.6826, 0.5795], ["Ca", 0.4891, 0.005, 0.495], ["Ca", 0.0401, 0.5081, 0.9393], ["O", 0.0517, 0.2641, 0.5086], ["Ca", 0.5313, 0.3007, 0.6005], ["O", 0.5848, 0.5225, 0.8071], ["Ca", 0.2518, 0.3305, 0.8106], ["O", 0.8975, 0.3974, 0.9796], ["Ca", 0.2589, 0.4084, 0.7362], ["O", 0.4865, 0.9679, 0.4378], ["Ca", 0.9193, 0.2248, 0.9306], ["O", 0.0296, 0.3697, 0.9041], ["Ca", 0.1446, 0.9384, 0.5613], ["O", 0.0031, 0.085, 0.9023], ["Ca", 0.579, 0.613, 0.8572], ["O", 0.8332, 0.5371, 0.7516], ["O", 0.6997, 0.7262, 0.4411], ["Ca", 0.5767, 0.0888, 0.6485], ["O", 0.1833, 0.5004, 0.7931], ["Ca", 0.6003, 0.9837, 0.7256], ["Ca", 0.5531, 0.339, 0.8137], ["O", 0.1775, 0.1212, 0.5621], ["O", 0.7229, 0.0084, 0.6738], ["O", 0.3971, 0.3706, 0.4306], ["Ca", 0.7099, 0.1365, 0.4704], ["O", 0.2236, 0.8863, 0.9063], ["O", 0.8334, 0.1385, 0.5905], ["Ca", 0.1053, 0.1252, 0.6207], ["O", 0.9491, 0.8678, 0.8631], ["O", 0.6052, 0.7891, 0.7215], ["Ca", 0.7709, 0.5443, 0.8085], ["O", 0.5661, 0.5115, 0.455], ["O", 0.6505, 0.9374, 0.5335], ["Ca", 0.5078, 0.5878, 0.9504], ["O", 0.5726, 0.7509, 0.9661], ["Ca", 0.2714, 0.3289, 0.6364], ["O", 0.8782, 0.8813, 0.9804], ["O", 0.6987, 0.5391, 0.9606], ["O", 0.2749, 0.4206, 0.5187], ["O", 0.7773, 0.0729, 0.9522], ["Ca", 0.6518, 0.35, 0.4988], ["O", 0.373, 0.6551, 0.5475], ["O", 0.2779, 0.1247, 0.6377], ["O", 0.885, 0.0955, 0.8133], ["O", 0.3377, 0.8883, 0.5815], ["Ca", 0.7017, 0.8247, 0.6639], ["Ca", 0.2372, 0.6083, 0.6707], ["O", 0.6295, 0.17, 0.7288], ["O", 0.0711, 0.7821, 0.9537], ["Ca", 0.9046, 0.5918, 0.5392], ["O", 0.2236, 0.0444, 0.9717], ["Ca", 0.0841, 0.7633, 0.8865], ["O", 0.9536, 0.1672, 0.658], ["O", 0.9475, 0.4846, 0.442], ["O", 0.3062, 0.9874, 0.4928], ["Ca", 0.343, 0.0224, 0.9262], ["O", 0.6495, 0.1289, 0.415], ["Ca", 0.4126, 0.8978, 0.6361], ["Ca", 0.9417, 0.1435, 0.541], ["O", 0.8754, 0.5075, 0.595], ["Ca", 0.7264, 0.8261, 0.5796], ["Ca", 0.3508, 0.107, 0.5833], ["Ca", 0.1089, 0.5065, 0.8489], ["O", 0.4008, 0.7025, 0.9162], ["O", 0.4547, 0.9964, 0.6862], ["O", 0.0211, 0.9972, 0.5216], ["Ca", 0.0143, 0.7774, 0.6211], ["Ca", 0.2346, 0.2276, 0.9707], ["Ca", 0.5701, 0.8369, 0.9106], ["Ca", 0.1751, 0.3004, 0.5559], ["O", 0.3158, 0.7918, 0.4357], ["O", 0.5371, 0.1185, 0.5928], ["O", 0.7224, 0.2974, 0.7993], ["O", 0.5203, 0.8158, 0.8516], ["Ca", 0.7689, 0.1864, 0.6874], ["O", 0.371, 0.8762, 0.9856], ["O", 0.5532, 0.281, 0.9454], ["Ca", 0.843, 0.9532, 0.908], ["O", 0.5002, 0.7839, 0.4933], ["Ca", 0.1869, 0.6044, 0.5297], ["Ca", 0.3863, 0.4716, 0.5684], ["O", 0.647, 0.9743, 0.7895], ["O", 0.8671, 0.2323, 0.7376], ["Ca", 0.9851, 0.2959, 0.6988], ["O", 0.1391, 0.7473, 0.4974], ["Ca", 0.2612, 0.7564, 0.9524], ["Ca", 0.4979, 0.8112, 0.5554], ["Ca", 0.0019, 0.8726, 0.4838], ["Ca", 0.7091, 0.7857, 0.4988], ["Ca", 0.8998, 0.358, 0.4889], ["O", 0.2944, 0.1949, 0.9175], ["Ca", 0.5548, 0.0172, 0.8481], ["O", 0.1216, 0.2034, 0.8277], ["O", 0.9522, 0.4428, 0.8183], ["Ca", 0.0811, 0.5177, 0.6069], ["O", 0.5666, 0.483, 0.6121], ["Ca", 0.9822, 0.2517, 0.7899], ["Ca", 0.7508, 0.7269, 0.9647], ["O", 0.5498, 0.1821, 0.4978], ["O", 0.2678, 0.5202, 0.6186], ["Ca", 0.5373, 0.6482, 0.6342], ["O", 0.7228, 0.0243, 0.8702], ["Ca", 0.0893, 0.9792, 0.9404], ["Ca", 0.8814, 0.0136, 0.632], ["Ca", 0.2686, 0.6537, 0.7931], ["O", 0.2278, 0.6685, 0.8538], ["O", 0.7826, 0.2876, 0.8971], ["Ca", 0.1503, 0.2498, 0.8852], ["Ca", 0.5084, 0.783, 0.435], ["Ca", 0.6366, 0.1353, 0.9173], ["O", 0.7462, 0.7293, 0.8198], ["Ca", 0.8715, 0.5636, 0.6518], ["O", 0.6495, 0.6854, 0.5491], ["Ca", 0.7538, 0.5396, 0.4493], ["Ca", 0.6587, 0.4367, 0.6625], ["O", 0.0562, 0.2244, 0.9702], ["Ca", 0.6983, 0.6269, 0.7238], ["Ca", 0.5163, 0.598, 0.5083], ["O", 0.5403, 0.43, 0.5368], ["O", 0.3701, 0.7308, 0.6553], ["Ca", 0.1445, 0.3898, 0.478], ["O", 0.3288, 0.2965, 0.6939], ["O", 0.0422, 0.512, 0.5114], ["O", 0.8837, 0.7342, 0.5022], ["O", 0.4036, 0.3581, 0.7734], ["Ca", 0.4009, 0.3075, 0.4896], ["Ca", 0.9012, 0.3007, 0.6173], ["O", 0.4973, 0.4895, 0.899], ["O", 0.0907, 0.325, 0.6103], ["Ca", 0.6865, 0.5141, 0.5667], ["O", 0.0961, 0.9978, 0.4431], ["O", 0.7483, 0.7933, 0.913], ["Ca", 0.284, 0.7095, 0.5964], ["Ca", 0.3181, 0.5448, 0.8954], ["Ca", 0.6789, 0.1105, 0.5551], ["Ca", 0.7523, 0.3742, 0.7458], ["Ca", 0.3474, 0.7995, 0.87], ["Ca", 0.426, 0.3018, 0.8965], ["O", 0.7401, 0.5368, 0.8715], ["O", 0.1288, 0.6166, 0.4216], ["O", 0.3548, 0.2975, 0.586], ["O", 0.7879, 0.2171, 0.5161], ["Ca", 0.7491, 0.133, 0.7721], ["O", 0.8392, 0.8242, 0.6247], ["Ca", 0.2864, 0.977, 0.4341], ["O", 0.5997, 0.4621, 0.7205], ["Ca", 0.4239, 0.7474, 0.7173], ["Ca", 0.1502, 0.1039, 0.4928], ["O", 0.9958, 0.6009, 0.8894]]}, "structure_after_r2scan": {"lattice_angstrom": [[12.272, 0.0, 0.0], [0.0, 12.272, 0.0], [0.0, 0.0, 38.09]], "sites_fractional": [["Ga", 0.985, 0.963, 0.4057], ["Ga", 0.2852, 0.267, 0.4123], ["Ga", 0.0215, 0.5039, 0.4001], ["Ga", 0.2164, 0.7121, 0.4018], ["Ga", 0.5298, 0.0227, 0.3986], ["Ga", 0.7237, 0.2342, 0.4021], ["Ga", 0.4863, 0.4629, 0.4143], ["Ga", 0.7651, 0.7866, 0.4066], ["Sb", 0.1396, 0.3648, 0.3653], ["Sb", 0.3742, 0.1281, 0.3641], ["Sb", 0.1189, 0.8624, 0.3608], ["Sb", 0.3783, 0.6098, 0.3674], ["Sb", 0.6189, 0.3768, 0.3641], ["Sb", 0.8815, 0.1235, 0.3677], ["Sb", 0.6324, 0.8766, 0.3595], ["Sb", 0.8716, 0.6252, 0.3664], ["Ga", 0.0021, 0.247, 0.3246], ["Ga", 0.2464, 0.9973, 0.3234], ["Ga", 0.9921, 0.7428, 0.3217], ["Ga", 0.2518, 0.497, 0.3234], ["Ga", 0.4991, 0.2516, 0.3224], ["Ga", 0.7588, 0.0077, 0.3227], ["Ga", 0.4976, 0.7442, 0.3242], ["Ga", 0.7492, 0.5017, 0.3239], ["Sb", 0.125, 0.125, 0.2819], ["Sb", 0.375, 0.375, 0.2819], ["Sb", 0.125, 0.625, 0.2819], ["Sb", 0.375, 0.875, 0.2819], ["Sb", 0.625, 0.125, 0.2819], ["Sb", 0.875, 0.375, 0.2819], ["Sb", 0.625, 0.625, 0.2819], ["Sb", 0.875, 0.875, 0.2819], ["Ga", 0.0, 0.0, 0.2416], ["Ga", 0.25, 0.25, 0.2416], ["Ga", 0.0, 0.5, 0.2416], ["Ga", 0.25, 0.75, 0.2416], ["Ga", 0.5, 0.0, 0.2416], ["Ga", 0.75, 0.25, 0.2416], ["Ga", 0.5, 0.5, 0.2416], ["Ga", 0.75, 0.75, 0.2416], ["Sb", 0.125, 0.375, 0.2014], ["Sb", 0.375, 0.125, 0.2014], ["Sb", 0.125, 0.875, 0.2014], ["Sb", 0.375, 0.625, 0.2014], ["Sb", 0.625, 0.375, 0.2014], ["Sb", 0.875, 0.125, 0.2014], ["Sb", 0.625, 0.875, 0.2014], ["Sb", 0.875, 0.625, 0.2014], ["Ga", 0.0, 0.25, 0.1611], ["Ga", 0.25, 0.0, 0.1611], ["Ga", 0.0, 0.75, 0.1611], ["Ga", 0.25, 0.5, 0.1611], ["Ga", 0.5, 0.25, 0.1611], ["Ga", 0.75, 0.0, 0.1611], ["Ga", 0.5, 0.75, 0.1611], ["Ga", 0.75, 0.5, 0.1611], ["Sb", 0.125, 0.125, 0.1208], ["Sb", 0.375, 0.375, 0.1208], ["Sb", 0.125, 0.625, 0.1208], ["Sb", 0.375, 0.875, 0.1208], ["Sb", 0.625, 0.125, 0.1208], ["Sb", 0.875, 0.375, 0.1208], ["Sb", 0.625, 0.625, 0.1208], ["Sb", 0.875, 0.875, 0.1208], ["Ga", 0.9981, 0.0045, 0.0808], ["Ga", 0.2516, 0.2484, 0.0794], ["Ga", 0.9954, 0.509, 0.0801], ["Ga", 0.248, 0.7456, 0.0804], ["Ga", 0.5018, 0.0055, 0.0799], ["Ga", 0.7466, 0.247, 0.0793], ["Ga", 0.4996, 0.5016, 0.0789], ["Ga", 0.7462, 0.7533, 0.0779], ["Sb", 0.1271, 0.3874, 0.0414], ["Sb", 0.3826, 0.1309, 0.0368], ["Sb", 0.1135, 0.8666, 0.0425], ["Sb", 0.3724, 0.6267, 0.0368], ["Sb", 0.6187, 0.3697, 0.0377], ["Sb", 0.879, 0.1309, 0.0379], ["Sb", 0.63, 0.8927, 0.0371], ["Sb", 0.8702, 0.6264, 0.0349], ["Ga", 0.9748, 0.2956, 0.0026], ["Ga", 0.2648, 0.9698, 0.0081], ["Ga", 0.9775, 0.7774, 0.9937], ["Ga", 0.2586, 0.4822, 0.9939], ["Ga", 0.4778, 0.2878, 0.9895], ["Ga", 0.785, 0.9915, 0.993], ["Ga", 0.4723, 0.7927, 0.0017], ["Ga", 0.7588, 0.4698, 0.9961], ["O", 0.2611, 0.5494, 0.7261], ["O", 0.2333, 0.2145, 0.4545], ["O", 0.7925, 0.3504, 0.6678], ["Ca", 0.0037, 0.6111, 0.4682], ["O", 0.3866, 0.6971, 0.7716], ["Ca", 0.2738, 0.7948, 0.4932], ["Ca", 0.8046, 0.677, 0.8719], ["O", 0.2039, 0.5368, 0.952], ["Ca", 0.4626, 0.2673, 0.7158], ["O", 0.526, 0.1957, 0.8585], ["O", 0.0117, 0.9201, 0.6119], ["O", 0.8746, 0.8739, 0.4253], ["O", 0.0071, 0.5918, 0.6549], ["O", 0.7505, 0.4635, 0.5094], ["O", 0.5261, 0.7928, 0.6159], ["O", 0.4838, 0.9848, 0.9072], ["Ca", 0.9749, 0.4744, 0.7658], ["O", 0.7423, 0.2827, 0.4472], ["Ca", 0.5495, 0.7685, 0.7947], ["O", 0.6557, 0.5977, 0.6637], ["Ca", 0.9907, 0.0257, 0.8462], ["Ca", 0.7209, 0.1781, 0.8482], ["Ca", 0.7634, 0.8978, 0.825], ["Ca", 0.856, 0.4092, 0.872], ["Ca", 0.4321, 0.5068, 0.7579], ["Ca", 0.2777, 0.0768, 0.6914], ["O", 0.551, 0.233, 0.6571], ["O", 0.0396, 0.3209, 0.7427], ["O", 0.3567, 0.3757, 0.978], ["Ca", 0.6405, 0.398, 0.9146], ["O", 0.2461, 0.365, 0.8654], ["O", 0.0698, 0.6555, 0.5788], ["Ca", 0.4672, 0.9868, 0.4957], ["Ca", 0.0207, 0.4666, 0.9387], ["O", 0.0266, 0.2359, 0.508], ["Ca", 0.4929, 0.2656, 0.6005], ["O", 0.5443, 0.508, 0.8048], ["Ca", 0.2245, 0.3035, 0.8115], ["O", 0.8773, 0.3911, 0.9787], ["Ca", 0.2141, 0.3733, 0.7362], ["O", 0.4688, 0.9584, 0.4375], ["Ca", 0.8944, 0.2052, 0.9302], ["O", 0.0067, 0.3504, 0.8958], ["Ca", 0.1018, 0.903, 0.5603], ["O", 0.9822, 0.0681, 0.9028], ["Ca", 0.5463, 0.5907, 0.8572], ["O", 0.795, 0.5119, 0.7497], ["O", 0.6695, 0.7331, 0.4397], ["Ca", 0.5261, 0.0545, 0.6477], ["O", 0.1468, 0.4648, 0.793], ["Ca", 0.5665, 0.9563, 0.7265], ["Ca", 0.5173, 0.3222, 0.8132], ["O", 0.136, 0.0907, 0.5632], ["O", 0.6769, 0.981, 0.6712], ["O", 0.3886, 0.3613, 0.4319], ["Ca", 0.6905, 0.1132, 0.4697], ["O", 0.2014, 0.8642, 0.9054], ["O", 0.7989, 0.1129, 0.5895], ["Ca", 0.0772, 0.0874, 0.6216], ["O", 0.9194, 0.8474, 0.8634], ["O", 0.572, 0.7639, 0.7196], ["Ca", 0.7333, 0.5213, 0.8072], ["O", 0.5532, 0.5128, 0.4544], ["O", 0.6269, 0.9201, 0.5318], ["Ca", 0.4819, 0.5661, 0.9506], ["O", 0.546, 0.732, 0.9651], ["Ca", 0.2334, 0.3137, 0.6366], ["O", 0.8669, 0.8709, 0.9764], ["O", 0.6768, 0.5253, 0.9596], ["O", 0.2454, 0.394, 0.5196], ["O", 0.7603, 0.0601, 0.9515], ["Ca", 0.6293, 0.3318, 0.4953], ["O", 0.342, 0.6252, 0.5502], ["O", 0.2567, 0.0507, 0.6371], ["O", 0.8495, 0.0774, 0.8128], ["O", 0.2921, 0.857, 0.579], ["Ca", 0.6572, 0.796, 0.663], ["Ca", 0.1923, 0.5847, 0.6729], ["O", 0.5881, 0.1408, 0.7281], ["O", 0.0532, 0.7623, 0.9525], ["Ca", 0.8768, 0.5693, 0.5381], ["O", 0.1932, 0.0329, 0.9713], ["Ca", 0.0541, 0.7361, 0.8871], ["O", 0.921, 0.134, 0.6567], ["O", 0.965, 0.4484, 0.4414], ["O", 0.2835, 0.9773, 0.4937], ["Ca", 0.3199, 0.0007, 0.9271], ["O", 0.6388, 0.1124, 0.4134], ["Ca", 0.3538, 0.8755, 0.6359], ["Ca", 0.9136, 0.1156, 0.5409], ["O", 0.8397, 0.4836, 0.5939], ["Ca", 0.6764, 0.8069, 0.5804], ["Ca", 0.3133, 0.07, 0.5802], ["Ca", 0.0756, 0.4757, 0.8495], ["O", 0.3775, 0.6804, 0.9137], ["O", 0.4081, 0.9467, 0.692], ["O", 0.9858, 0.9671, 0.5189], ["Ca", 0.9687, 0.7472, 0.6206], ["Ca", 0.2191, 0.2153, 0.9699], ["Ca", 0.5377, 0.8137, 0.9099], ["Ca", 0.1419, 0.2727, 0.5563], ["O", 0.2913, 0.7914, 0.4348], ["O", 0.5001, 0.0856, 0.5908], ["O", 0.6836, 0.2785, 0.7978], ["O", 0.4871, 0.7987, 0.8504], ["Ca", 0.7215, 0.1584, 0.686], ["O", 0.3522, 0.8685, 0.9827], ["O", 0.5313, 0.2602, 0.946], ["Ca", 0.8154, 0.9322, 0.9084], ["O", 0.4653, 0.7677, 0.4939], ["Ca", 0.1582, 0.5799, 0.5306], ["Ca", 0.3577, 0.4429, 0.568], ["O", 0.6133, 0.949, 0.7892], ["O", 0.8238, 0.2021, 0.7358], ["Ca", 0.9421, 0.2632, 0.6979], ["O", 0.1093, 0.7277, 0.4989], ["Ca", 0.2418, 0.7361, 0.9517], ["Ca", 0.4504, 0.7807, 0.5562], ["Ca", 0.9722, 0.847, 0.4792], ["Ca", 0.673, 0.7727, 0.4988], ["Ca", 0.8766, 0.3345, 0.4884], ["O", 0.2734, 0.1733, 0.9172], ["Ca", 0.5254, 0.9975, 0.849], ["O", 0.0917, 0.1776, 0.8265], ["O", 0.9128, 0.4176, 0.8165], ["Ca", 0.0397, 0.4902, 0.6064], ["O", 0.523, 0.4532, 0.6095], ["Ca", 0.9469, 0.2306, 0.79], ["Ca", 0.7248, 0.7115, 0.9643], ["O", 0.5301, 0.1617, 0.498], ["O", 0.2285, 0.4951, 0.6197], ["Ca", 0.4896, 0.6186, 0.6344], ["O", 0.6953, 0.0062, 0.8702], ["Ca", 0.0674, 0.9525, 0.9388], ["Ca", 0.8408, 0.9863, 0.6309], ["Ca", 0.2316, 0.6201, 0.7898], ["O", 0.1956, 0.6408, 0.8522], ["O", 0.7567, 0.2676, 0.8972], ["Ca", 0.1255, 0.2217, 0.8854], ["Ca", 0.4816, 0.7735, 0.4346], ["Ca", 0.613, 0.1136, 0.9187], ["O", 0.7124, 0.7075, 0.8196], ["Ca", 0.8284, 0.5322, 0.6509], ["O", 0.6171, 0.664, 0.5468], ["Ca", 0.7384, 0.5576, 0.4565], ["Ca", 0.6135, 0.4059, 0.6611], ["O", 0.0478, 0.2604, 0.9626], ["Ca", 0.6572, 0.5984, 0.7222], ["Ca", 0.4817, 0.5785, 0.5072], ["O", 0.5047, 0.4069, 0.5317], ["O", 0.3214, 0.7066, 0.6561], ["Ca", 0.1175, 0.3618, 0.4769], ["O", 0.2843, 0.2573, 0.6929], ["O", 0.0154, 0.4866, 0.5126], ["O", 0.8467, 0.6874, 0.4902], ["O", 0.3698, 0.3313, 0.7713], ["Ca", 0.3793, 0.2887, 0.4914], ["Ca", 0.8676, 0.2673, 0.6169], ["O", 0.472, 0.4667, 0.8988], ["O", 0.058, 0.2968, 0.6108], ["Ca", 0.6526, 0.4903, 0.5652], ["O", 0.0769, 0.9802, 0.4432], ["O", 0.7185, 0.7745, 0.9121], ["Ca", 0.2416, 0.6793, 0.5977], ["Ca", 0.2922, 0.5209, 0.8946], ["Ca", 0.6479, 0.0923, 0.5533], ["Ca", 0.7148, 0.3488, 0.7438], ["Ca", 0.3149, 0.7747, 0.8677], ["Ca", 0.4034, 0.2803, 0.8966], ["O", 0.7067, 0.5144, 0.8697], ["O", 0.115, 0.6139, 0.4191], ["O", 0.3162, 0.2658, 0.5872], ["O", 0.7656, 0.1946, 0.5154], ["Ca", 0.7098, 0.1116, 0.7722], ["O", 0.7947, 0.798, 0.6234], ["Ca", 0.2691, 0.9791, 0.4343], ["O", 0.5582, 0.4334, 0.7188], ["Ca", 0.3894, 0.7531, 0.7154], ["Ca", 0.1207, 0.0791, 0.4931], ["O", 0.9629, 0.5773, 0.889]]}, "definitions": "The barrier for holes is the channel's valence edge less the insulator's, and that for electrons is the insulator's conduction edge less the channel's. By our own rule, the glass's valence edge passes over one filled level for every 20 anions, which in oxides usually puts it 0.2 to 0.7 eV under the highest, and with nitrogen can put it further. Its conduction edge passes over up to as many empty levels that are spread over fewer than ten atoms.", "run_times": ["r²SCAN and HSE06 on the channel's crystal in our DFT code (8 atoms): 64 s on 16 vCPUs (AMD EPYC).", "melt, quench and vibrations of the glass with PET-MAD, 6 runs (112 atoms): 1,870 to 2,284 s each on 4 vCPUs (AMD EPYC).", "r²SCAN relaxation of the glass in our DFT code, 6 runs (112 atoms): 133 to 741 s each on 16 vCPUs (AMD EPYC).", "levels of the glass in our DFT code, once with HSE06 and twice with dielectric-dependent PBE0, 6 runs (112 atoms): 326 to 710 s each on 16 vCPUs (AMD EPYC, Intel Xeon).", "melt and quench of the insulator on the channel with PET-MAD, 10 runs (268 atoms): 1,091 to 1,712 s each on 16 vCPUs (AMD EPYC).", "r²SCAN relaxation of the stack in our DFT code, 10 runs (268 atoms): 513 to 1,572 s each on 16 vCPUs (AMD EPYC, Intel Xeon)."]}